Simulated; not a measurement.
{"step": "CH3CHCHC(CH3)O* → CH3CCHC(CH3)O* + H*", "face": "η₂-CuAl(001)", "about": "Part of a network of reactions for the thermal atomic layer deposition of CuAl on itself. The slab was cut from the crystal at rev-vdW-DF2's lattice (a = 12.064, b = 4.085, c = 6.914 Å), and is 11.3 Å thick, with its lowest 70% of atoms held and Al and Cu outermost. That cell is monoclinic, with β = 124.9°. In rev-vdW-DF2 it had the lowest surface energy of 43 endings of 6 low-index faces that aren't polar, each in its smallest cell, at chemical potentials midway between those of the film's equilibria with its two neighbouring solids. In rev-vdW-DF2's tests of this slab with Cl, CO and an adatom, a finer k-mesh than the energies' moved an energy of adsorption by up to 0.02 eV (1.6%), a wider cell (where the site was the same) by 0.01 eV (1.1%), and more held layers by 0.05 eV (3.6%), where the percentages are of those energies' mean size. The film is taken to be this form of the crystal, though it may grow in another, or be amorphous.", "method": "Plane-wave PAW DFT in our DFT code. rev-vdW-DF2 made the structures and vibrations, from starts that learned potentials proposed, and r²SCAN+rVV10, optB88-vdW and RPBE are single points on those structures. optB88-vdW is close kin to rev-vdW-DF2, so their agreement shows little, and RPBE has no dispersion, so it binds large fragments too weakly. A star marks what is adsorbed. Each fragment is alone in its cell on a clean face, where a film that grows is crowded and rough. Energies are electronic, with no zero-point energy unless they say so. The slab is Al60Cu55, with its lowest 80 atoms held, in a cell of 1.23 nm² by 30 Å, with a dipole correction. Its k-mesh is 2×2 shifted for structures and 3×3 shifted for energies, which are extrapolated from a Gaussian smearing of 0.2 eV. Each energy had a search for lower electronic states. rev-vdW-DF2's also tested for a magnet, and the other methods have spin only where it found one. Wavenumbers are with the slab held still, so by the reduced mass the stretch of a bond to one of its atoms is too low, by up to about half where that atom is much the lighter. Reactants and products are each at their lowest found, and apart, from runs that aren't among those timed here. Free molecules and solids were relaxed in rev-vdW-DF2 too, in cells and meshes of their own, and each method has one cutoff for them and the slab. Atoms count as bonded within 1.22 times the sum of their covalent radii plus 0.1 Å, and hollows of different stacking aren't told apart.", "search": "The learned potential PET-MAD began 18 scans and 40 guesses with the bonds half made, and refined the lowest, which it also tried at 24 other places. Another learned potential climbed from 32 copies of the lowest tops. DFT tried 2 of the lowest paths, and a lower one may exist. Moves between sites and conformers are taken to be faster than the step. One calculator jumped between all these structures, which is the likely cause of any warning on its trajectory's energy.", "known_errors": ["Against 15 barriers of small molecules on Ru, Rh, Ir and NiAl, derived from measurements (three are those of functionals that match molecular beams, one of them RPBE), the mean absolute error was 0.41 eV (46% of the mean size) in rev-vdW-DF2, 0.50 (55%) in r²SCAN+rVV10, 0.35 (39%) in optB88-vdW and 0.16 (18%) in RPBE. On average rev-vdW-DF2 put the 7 from the gas 0.56 eV (77%) too low, the 5 splittings on the surface 0.29 eV (31%) too low and the 3 recombinations 0.28 eV (22%) too high. In rev-vdW-DF2, 29 differences between them of over 0.2 eV (0.87 on average) were 58% off, and 86% had the right sign. So rev-vdW-DF2 missed our pass mark (0.2 eV and 25%, with differences under 50% off and 85% right in sign). RPBE met it. Trends between faces are barely tested. No measured case had a halogen, a precursor or a large ligand, or was on Mo or a silicide.", "A random 162 steps were searched again on PET-MAD alone, about three times as hard and from another seed. In rev-vdW-DF2 its top was over 0.1 eV lower (about 14% of a typical barrier) in 24, and that much higher in 11. Only 10 of the lower ones were converged saddles that lead to the products, and those were at most 0.5 eV lower.", "As a test of the program alone, VASP made r²SCAN+rVV10 single points on the same structures for 1099 steps of smaller fragments without spin. Its barriers differed from our DFT code's by a mean 0.004 eV (0.6% of their mean size), and by at most 0.03."], "outcome": "The top is a saddle that was converged on DFT's forces, with a negative curvature along its mode. DFT relaxations from its two sides gave the structures before and after it. Those could stop at 0.05 eV/Å, so either may be a shelf and no true minimum.", "top_above_the_reactants_eV": {"rev-vdW-DF2": 1.49, "r²SCAN+rVV10": 1.59, "optB88-vdW": 1.44, "RPBE": 1.33, "range": "0.26 eV, 18% of their mean size (0.15 eV without RPBE)"}, "top_above_the_free_molecule_eV": {"rev-vdW-DF2": -1.34, "r²SCAN+rVV10": -1.4, "optB88-vdW": -1.54, "RPBE": -0.26, "range": "1.28 eV, 113% of their mean size (0.20 eV without RPBE)", "signs": "agree"}, "reaction_energy_eV": {"rev-vdW-DF2": 0.89, "r²SCAN+rVV10": 0.99, "optB88-vdW": 0.86, "RPBE": 0.97, "range": "0.13 eV, 14% of their mean size (0.13 eV without RPBE)", "signs": "agree"}, "rates": {"about": "By transition-state theory, at kT/h over the highest in free energy of the top and the two sides, with no tunnelling, diffusion or count of equivalent paths. Where two fragments meet, a constant is per site, and is to be multiplied by both coverages. The adsorbate's atoms vibrate harmonically on a rigid slab, with imaginary modes and those under 50 cm⁻¹ raised to that, which understates the entropy of what is loosely bound.", "°C": [200, 300, 400], "forward": {"rev-vdW-DF2_zero_point_change_to_the_top_eV": -0.17, "rev-vdW-DF2_prefactor_over_the_top_at_300_°C_per_s": "3.2e+13", "log10_rate_constant_per_s": {"rev-vdW-DF2": [-0.6, 1.9, 3.7], "r²SCAN+rVV10": [-1.7, 1.0, 3.0], "optB88-vdW": [0.0, 2.4, 4.1], "RPBE": [1.1, 3.4, 4.9], "range": [2.8, 2.4, 1.9], "range_without_RPBE": [1.7, 1.4, 1.1]}}, "backward": {"rev-vdW-DF2_zero_point_change_to_the_top_eV": -0.02, "rev-vdW-DF2_prefactor_over_the_top_at_300_°C_per_s": "3.9e+13", "log10_rate_constant_per_s": {"rev-vdW-DF2": [7.4, 8.5, 9.3], "r²SCAN+rVV10": [7.4, 8.5, 9.3], "optB88-vdW": [7.6, 8.7, 9.5], "RPBE": [9.9, 10.6, 11.1], "range": [2.5, 2.1, 1.8], "range_without_RPBE": [0.2, 0.2, 0.2]}}, "from_the_gas": {"about": "Of an ideal gas that is trapped at every collision, and then either leaves or takes this step, on 15 sites a nm².", "collisions_per_site_and_s_at_10_Pa": [8800.0, 8000.0, 7400.0], "log10_chance_per_collision": {"rev-vdW-DF2": [0.0, 0.0, 0.0], "r²SCAN+rVV10": [0.0, 0.0, 0.0], "optB88-vdW": [0.0, 0.0, 0.0], "RPBE": [-1.5, -2.1, -2.5], "range": [1.5, 2.1, 2.5], "range_without_RPBE": [0.0, 0.0, 0.0]}}}, "in_rev-vdW-DF2": {"apart": {"CH3CHCHC(CH3)O*": "C to 1 Al (×2); O to 1 Al", "CH3CCHC(CH3)O*": "C to 1 Al and 1 Cu; C to 1 Al; O to 1 Al", "H*": "H to 1 Al"}, "along_the_path": {"before": {"eV_against_the_top_on_the_structures_mesh": -1.14, "parting_C5–H6_Å": 1.11, "bonded": "C to 1 Al; O to 1 Al"}, "top": {"eV_against_the_top_on_the_structures_mesh": 0.0, "parting_C5–H6_Å": 1.85, "bonded": "C to 1 Al; H to 1 Al; O to 1 Al"}, "after": {"eV_against_the_top_on_the_structures_mesh": -0.24, "parting_C5–H6_Å": 2.96, "bonded": "C to 1 Al; H to 1 Al; O to 1 Al"}}, "at_the_top": {"bonds_to_the_slab_Å": {"C5–Al(s)": [2.06], "H6–Al(s)": [1.68], "O14–Al(s)": [1.78]}, "own_bonds_Å": {"C1–C5": 1.51, "C5–C7": 1.41, "C7–C9": 1.4, "C9–C10": 1.5, "C9–O14": 1.3}, "bader_charge_e": -1.69, "bader_charges_e": {"C1": 0.01, "C5": -0.53, "C7": -0.02, "C9": 0.7, "C10": 0.02, "O14": -1.38}, "work_function_eV": {"clean": 4.09, "with_it": 3.7}, "largest_move_of_a_slab_atom_Å": 0.58, "wavenumbers_cm-1": "594i 50 84 90 121 132 177 194 208 244 300 386 434 535 581 599 657 819 920 932 979 1007 1013 1073 1207 1269 1330 1345 1348 1403 1412 1417 1417 1450 1520 2892 2942 2943 2969 2990 3001 3054", "structure_Å": "C1 0.00 0.00 2.84; H2 0.85 0.66 3.09; H3 -0.65 0.57 2.16; H4 -0.55 -0.20 3.77; C5 0.54 -1.26 2.21; H6 -1.14 -1.79 1.65; C7 0.94 -2.22 3.16; H8 0.70 -2.00 4.21; C9 1.65 -3.41 2.98; C10 2.12 -4.20 4.16; H11 3.22 -4.32 4.10; H12 1.70 -5.22 4.11; H13 1.86 -3.74 5.11; O14 1.97 -3.91 1.83; Al(s) 1.20 -0.97 0.28; Al(s) -1.90 -2.35 0.26; Al(s) 1.52 -4.42 0.18"}}, "notes": ["No barrier was sought between the gas and its adsorbed state."], "run_times": ["a search for a fragment's poses with the learned potential PET-MAD (129 atoms): 1,668 s on 16 vCPUs (Intel Xeon).", "a search for a step's saddles with the learned potential PET-MAD (129 atoms): 1,875 s on 16 vCPUs (Intel Xeon).", "rev-vdW-DF2 search for a saddle and its ends in our DFT code, with the learned potential PET-MAD choosing the steps (129 atoms): 1,395 s on 16 vCPUs (AMD EPYC).", "rev-vdW-DF2 relaxation of a slab in our DFT code (115 atoms): 109 s on 16 vCPUs (Intel Xeon).", "rev-vdW-DF2 single point on a slab in our DFT code, with a search for lower electronic states, 3 runs (115 to 129 atoms): 36 to 1,036 s each on 16 vCPUs (AMD EPYC, Intel Xeon).", "r²SCAN+rVV10 single point on a slab in our DFT code, with a search for lower electronic states, 2 runs (115 to 129 atoms): 228 to 315 s each on 16 vCPUs (AMD EPYC).", "optB88-vdW single point on a slab in our DFT code, with a search for lower electronic states, 2 runs (115 to 129 atoms): 113 to 135 s each on 16 vCPUs (AMD EPYC, Intel Xeon).", "RPBE single point on a slab in our DFT code, with a search for lower electronic states, 2 runs (115 to 129 atoms): 85 to 92 s each on 16 vCPUs (AMD EPYC).", "searches for saddles and their ends with a learned potential, and not DFT (129 atoms): 33 s on one shared H100.", "rev-vdW-DF2 force constants of an adsorbate by finite differences in our DFT code, 3 runs (129 atoms): 926 to 1,141 s each on 16 vCPUs (AMD EPYC, Intel Xeon)."]}